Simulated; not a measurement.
{"series": "Core levels after a step on α-cristobalite SiO₂(101) with 4.9 single silanols per nm²: first SiMe₂(NMe₂)₂ binds at O–H and loses NMe₂ as HNMe₂; and in this step the radical H takes a hydrogen from the grafted group's L", "what_changes": "which ligand L reacts", "about": "These values are gathered from the members' own records, and the series may have further members that aren't given here. A pair of members is compared in the methods that have both. The methods disagree on it if two put it in opposite orders, each by more than any stated margin, and it's otherwise too close to tell if one is within that margin. Signs are counted likewise. A percentage is null where the mean size is within the margin. Agreement between methods doesn't show that they're right.", "quantities": [{"quantity": "Si 2p3/2 binding energy from the clean face's vacuum level, in eV", "methods_and_checks": ["Plane-wave PAW DFT in VASP 6.6.1, as the difference of total energies with and without a core hole, corrected on a surface for the hole's periodic images. Each functional takes the same structure, which r²SCAN+rVV10 in our DFT code relaxed, mostly from a learned potential's proposal. Each element's binding energies are tied to one measured line, so the functionals' agreement on their size shows little, and it's their changes between members that test them. The runs have a frozen core, and on our test molecules r²SCAN's 2p shifts of Al, Si, P and S were on average 6 to 7% larger than all-electron PySCF's, by up to 0.6 eV, and some metals' were off by as large a share or more. A small shift whose initial- and final-state parts nearly cancel can be off by a larger one. A member with unlike atoms of an element gives the sort that its note names. Unless the quantity names an element, that atom can be of another element from one member to the next, as the one that binds comes first. Outside metals each face has its own zero, its vacuum level, so a change of binding energy between faces includes that of their potentials, and spectra wouldn't show it as it stands. Members can differ in their site and coverage, and their own records have the known errors."], "members": [{"member": "Me", "note": "2p3/2 of Si in C4H11NSi, bonded to N and 2 C, and to O of the surface; its sort is unchecked against measurements", "r²SCAN": 107.12, "HSE06": 107.18, "PBEsol": 107.03}, {"member": "NMe₂", "note": "2p3/2 of Si in C4H11NSi, bonded to N and 2 C, and to O of the surface; its sort is unchecked against measurements", "r²SCAN": 107.03, "HSE06": 107.07, "PBEsol": 106.97}], "agreement": {"margin": 0.1, "all methods": {"on_each_member's_sign": {"agree": 2, "disagree": 0}, "on_each_pair's_order": {"agree": 0, "disagree": 0, "too_close_to_tell": 1}}, "HSE06 against r²SCAN": {"on_each_member's_sign": {"agree": 2, "disagree": 0}, "on_each_pair's_order": {"agree": 0, "disagree": 0, "too_close_to_tell": 1}, "mean_difference": 0.05, "mean_absolute_difference_as_percent_of_the_mean_size": 0.0, "mean_absolute_difference_in_changes_between_members_as_percent_of_their_mean_size": null}, "PBEsol against r²SCAN": {"on_each_member's_sign": {"agree": 2, "disagree": 0}, "on_each_pair's_order": {"agree": 0, "disagree": 0, "too_close_to_tell": 1}, "mean_difference": -0.075, "mean_absolute_difference_as_percent_of_the_mean_size": 0.1, "mean_absolute_difference_in_changes_between_members_as_percent_of_their_mean_size": null}}}, {"quantity": "N 1s binding energy from the clean face's vacuum level, in eV", "methods_and_checks": ["Plane-wave PAW DFT in VASP 6.6.1, as the difference of total energies with and without a core hole, corrected on a surface for the hole's periodic images. Each functional takes the same structure, which r²SCAN+rVV10 in our DFT code relaxed, mostly from a learned potential's proposal. Each element's binding energies are tied to one measured line, so the functionals' agreement on their size shows little, and it's their changes between members that test them. The runs have a frozen core, and on our test molecules r²SCAN's 2p shifts of Al, Si, P and S were on average 6 to 7% larger than all-electron PySCF's, by up to 0.6 eV, and some metals' were off by as large a share or more. A small shift whose initial- and final-state parts nearly cancel can be off by a larger one. A member with unlike atoms of an element gives the sort that its note names. Unless the quantity names an element, that atom can be of another element from one member to the next, as the one that binds comes first. Outside metals each face has its own zero, its vacuum level, so a change of binding energy between faces includes that of their potentials, and spectra wouldn't show it as it stands. Members can differ in their site and coverage, and their own records have the known errors."], "members": [{"member": "Me", "note": "1s of N in C4H11NSi, bonded to 2 C and Si; its sort is unchecked against measurements", "r²SCAN": 404.56, "HSE06": 404.59, "PBEsol": 404.71}, {"member": "NMe₂", "note": "1s of N in C4H11NSi, bonded to 2 C and Si; its sort is unchecked against measurements", "r²SCAN": 404.75, "HSE06": 404.82, "PBEsol": 404.96}], "agreement": {"margin": 0.1, "all methods": {"on_each_member's_sign": {"agree": 2, "disagree": 0}, "on_each_pair's_order": {"agree": 1, "disagree": 0}}, "HSE06 against r²SCAN": {"on_each_member's_sign": {"agree": 2, "disagree": 0}, "on_each_pair's_order": {"agree": 1, "disagree": 0}, "mean_difference": 0.05, "mean_absolute_difference_as_percent_of_the_mean_size": 0.0, "mean_absolute_difference_in_changes_between_members_as_percent_of_their_mean_size": 21.1}, "PBEsol against r²SCAN": {"on_each_member's_sign": {"agree": 2, "disagree": 0}, "on_each_pair's_order": {"agree": 1, "disagree": 0}, "mean_difference": 0.18, "mean_absolute_difference_as_percent_of_the_mean_size": 0.0, "mean_absolute_difference_in_changes_between_members_as_percent_of_their_mean_size": 31.6}}}, {"quantity": "C 1s binding energy from the clean face's vacuum level, in eV", "methods_and_checks": ["Plane-wave PAW DFT in VASP 6.6.1, as the difference of total energies with and without a core hole, corrected on a surface for the hole's periodic images. Each functional takes the same structure, which r²SCAN+rVV10 in our DFT code relaxed, mostly from a learned potential's proposal. Each element's binding energies are tied to one measured line, so the functionals' agreement on their size shows little, and it's their changes between members that test them. The runs have a frozen core, and on our test molecules r²SCAN's 2p shifts of Al, Si, P and S were on average 6 to 7% larger than all-electron PySCF's, by up to 0.6 eV, and some metals' were off by as large a share or more. A small shift whose initial- and final-state parts nearly cancel can be off by a larger one. A member with unlike atoms of an element gives the sort that its note names. Unless the quantity names an element, that atom can be of another element from one member to the next, as the one that binds comes first. Outside metals each face has its own zero, its vacuum level, so a change of binding energy between faces includes that of their potentials, and spectra wouldn't show it as it stands. Members can differ in their site and coverage, and their own records have the known errors."], "members": [{"member": "Me", "note": "1s of C in C4H11NSi, bonded to 3 H and N; its sort is unchecked against measurements", "r²SCAN": 291.21, "HSE06": 291.23, "PBEsol": 291.16}, {"member": "NMe₂", "note": "1s of C in C4H11NSi, bonded to 3 H and N; its sort is unchecked against measurements", "r²SCAN": 291.25, "HSE06": 291.28, "PBEsol": 291.22}], "agreement": {"margin": 0.1, "all methods": {"on_each_member's_sign": {"agree": 2, "disagree": 0}, "on_each_pair's_order": {"agree": 0, "disagree": 0, "too_close_to_tell": 1}}, "HSE06 against r²SCAN": {"on_each_member's_sign": {"agree": 2, "disagree": 0}, "on_each_pair's_order": {"agree": 0, "disagree": 0, "too_close_to_tell": 1}, "mean_difference": 0.025, "mean_absolute_difference_as_percent_of_the_mean_size": 0.0, "mean_absolute_difference_in_changes_between_members_as_percent_of_their_mean_size": null}, "PBEsol against r²SCAN": {"on_each_member's_sign": {"agree": 2, "disagree": 0}, "on_each_pair's_order": {"agree": 0, "disagree": 0, "too_close_to_tell": 1}, "mean_difference": -0.04, "mean_absolute_difference_as_percent_of_the_mean_size": 0.0, "mean_absolute_difference_in_changes_between_members_as_percent_of_their_mean_size": null}}}, {"quantity": "shift from the substrate's own line, of a surface atom that the species has changed, in eV", "methods_and_checks": ["Plane-wave PAW DFT in VASP 6.6.1, as the difference of total energies with and without a core hole, corrected on a surface for the hole's periodic images. Each functional takes the same structure, which r²SCAN+rVV10 in our DFT code relaxed, mostly from a learned potential's proposal. Each element's binding energies are tied to one measured line, so the functionals' agreement on their size shows little, and it's their changes between members that test them. The runs have a frozen core, and on our test molecules r²SCAN's 2p shifts of Al, Si, P and S were on average 6 to 7% larger than all-electron PySCF's, by up to 0.6 eV, and some metals' were off by as large a share or more. A small shift whose initial- and final-state parts nearly cancel can be off by a larger one. A member with unlike atoms of an element gives the sort that its note names. Unless the quantity names an element, that atom can be of another element from one member to the next, as the one that binds comes first. Outside metals each face has its own zero, its vacuum level, so a change of binding energy between faces includes that of their potentials, and spectra wouldn't show it as it stands. Members can differ in their site and coverage, and their own records have the known errors."], "members": [{"member": "Me", "note": "1s of surface O bonded to Si, and to Si of the species; its sort is unchecked against measurements", "r²SCAN": -0.25, "HSE06": -0.27, "PBEsol": -0.22}, {"member": "NMe₂", "note": "1s of surface O bonded to Si, and to Si of the species; its sort is unchecked against measurements", "r²SCAN": -0.31, "HSE06": -0.34, "PBEsol": -0.27}], "agreement": {"margin": 0.1, "all methods": {"on_each_member's_sign": {"agree": 2, "disagree": 0}, "on_each_pair's_order": {"agree": 0, "disagree": 0, "too_close_to_tell": 1}}, "HSE06 against r²SCAN": {"on_each_member's_sign": {"agree": 2, "disagree": 0}, "on_each_pair's_order": {"agree": 0, "disagree": 0, "too_close_to_tell": 1}, "mean_difference": -0.025, "mean_absolute_difference_as_percent_of_the_mean_size": 8.9, "mean_absolute_difference_in_changes_between_members_as_percent_of_their_mean_size": null}, "PBEsol against r²SCAN": {"on_each_member's_sign": {"agree": 2, "disagree": 0}, "on_each_pair's_order": {"agree": 0, "disagree": 0, "too_close_to_tell": 1}, "mean_difference": 0.035, "mean_absolute_difference_as_percent_of_the_mean_size": 12.5, "mean_absolute_difference_in_changes_between_members_as_percent_of_their_mean_size": null}}}]}